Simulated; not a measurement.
{"formula": "CaMg2MoN4", "space_group": "Pmn2_1", "property": "Bader charges", "method": {"name": "r²SCAN, with Bader's analysis of the density", "program": "our DFT code", "known_error": "In our tests on over 100 crystals, our DFT code's and VASP's mean charges of an element differed by 0.01 e in the median, and by about 0.3 e at most, in perchlorates, where our DFT code's match a calculation with all the electrons."}, "notes": ["Sites are numbered by element in the order of the structure's list, and are given only where an element's atoms differ by 0.05 e or more.", "A Bader charge is not an oxidation state: in a salt it's usually smaller, and in an alloy it also counts how the atoms share the space.", "Our own script averages the atoms' charges, and gives any maximum of the density on a bond between two like atoms of a non-metal or metalloid to those atoms.", "The remaining notes are on the crystal's structure and ground state.", "The gap in r²SCAN is typically 20 to 30% too narrow, by our tests."], "structure": {"cell": {"a": 7.186, "b": 5.843, "c": 5.317}, "sites": [["Ca", "2a", 0, 0.1676, 0], ["Mg", "4b", 0.2464, 0.3306, 0.4831], ["Mo", "2a", 0, 0.8128, 0.4731], ["N", "2a", 0, 0.1317, 0.5379], ["N", "2a", 0, 0.7837, 0.1267], ["N", "4b", 0.2117, 0.6689, 0.5936]], "relaxed_in": "r²SCAN", "starting_structure": "a calculated one from the Alexandria database"}, "values": {"mean_charges_e": {"Ca": 1.5, "Mg": 1.7, "Mo": 2.23, "N": -1.78}, "charges_of_unlike_sites_e": {"N1": -1.82, "N2": -1.75, "N3": -1.78}, "mean_basin_volumes_Å3": {"Ca": 12.9, "Mg": 5.4, "Mo": 11.7, "N": 19.0}}, "ground_state": {"method": "r²SCAN", "program": "our DFT code", "energy_above_hull_meV_per_atom": 1, "magnetic_order": "none"}, "run_times": {"this_property": ["Our DFT code, r²SCAN single point with Bader charges (16 atoms, 180 k-points): 32 s on 4 vCPUs (AMD EPYC)."]}}